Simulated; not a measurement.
{"formula": "CaY5Mg4", "space_group": "P4/mmm", "property": "Bader charges", "method": {"name": "r²SCAN, with Bader's analysis of the density", "program": "our DFT code", "known_error": "In our tests on over 100 crystals, our DFT code's and VASP's mean charges of an element differed by 0.01 e in the median, and by about 0.3 e at most, in perchlorates, where our DFT code's match a calculation with all the electrons."}, "notes": ["Sites are numbered by element in the order of the structure's list, and are given only where an element's atoms differ by 0.05 e or more.", "A Bader charge is not an oxidation state: in a salt it's usually smaller, and in an alloy it also counts how the atoms share the space.", "Our own script averages the atoms' charges, and gives any maximum of the density on a bond between two like atoms of a non-metal or metalloid to those atoms.", "Electrons between the atoms, as in an electride, count as an atom's unless the density has a maximum there."], "caution": "The crystal's structure or ground state is in some doubt; see the notes after the results.", "structure": {"cell": {"a": 3.802, "c": 20.564}, "sites": [["Ca", "1a", 0, 0, 0], ["Y", "1d", 0.5, 0.5, 0.5], ["Y", "2h", 0.5, 0.5, 0.1311], ["Y", "2h", 0.5, 0.5, 0.3135], ["Mg", "2g", 0, 0, 0.2218], ["Mg", "2g", 0, 0, 0.4064]], "relaxed_in": "r²SCAN", "starting_structure": "a calculated one from the Alexandria database"}, "values": {"mean_charges_e": {"Ca": 1.09, "Y": 0.63, "Mg": -1.06}, "charges_of_unlike_sites_e": {"Y1": 1.0, "Y2": 0.1, "Y3": 0.97, "Mg1": -1.12, "Mg2": -1.0}, "mean_basin_volumes_Å3": {"Ca": 20.2, "Y": 29.6, "Mg": 32.2}}, "ground_state": {"method": "r²SCAN", "program": "our DFT code", "energy_above_hull_meV_per_atom": 30, "magnetic_order": "ferrimagnetic", "kind_of_order_is_decided_in_this_method": false}, "notes_on_the_results": {"notes": ["The remaining notes are on the crystal's structure and ground state.", "DFT often gives a metal weak moments that the real one lacks, so this one's may not be real."]}, "run_times": {"this_property": ["Our DFT code, r²SCAN single point with Bader charges (20 atoms, 200 k-points, spin-polarised): 7.5 min on 16 vCPUs (AMD EPYC).", "Our DFT code, r²SCAN single point with Bader charges (20 atoms, 200 k-points, spin-polarised): 14 min on 32 vCPUs (AMD EPYC).", "Together these used 9.5 vCPU-hours."]}}